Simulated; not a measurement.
{"formula": "Ca2AgScTe4", "space_group": "P2/m", "property": "refractive index and optical absorption", "method": {"name": "r²SCAN+rVV10 by independent particles, moved to HSE06's gap, without excitons, local fields, phonons or spin–orbit coupling", "program": "dft", "known_error": "In our tests on 54 crystals with direct gaps over 1.2 eV, it missed the refractive index measured below the gap by 3% on average, while Abbe numbers were about a quarter too high, and absorption near the edge was often only half the measured."}, "notes": ["If p, d or f levels of Te form a band edge, spin–orbit coupling mixes them, which can brighten a weak or forbidden transition, though not one that parity forbids, and can shrink the spread between polarisations.", "The onsets share the error of HSE06's gap. In our tests on 80 compounds of Cu or Ag, HSE06 missed the measured gap by 0.35 eV on average, and was usually too narrow.", "Coordinates of k are in the reciprocal axes of the conventional cell.", "The remaining notes are on the crystal's structure and ground state.", "r²SCAN+rVV10 puts Cu's and Ag's filled d levels too high, so such a compound's gap is typically 0.6 to 1.1 eV too narrow, and can close."], "caution": "Some of these results are doubtful; see the notes after them.", "values": {"refractive_index_at_long_wavelengths": 2.89, "electronic_permittivity": 8.36, "refractive_index_at_589_nm": 3.89, "refractive_index_at_589_nm_by_polarisation": {"at 42° from a": 3.46, "along b": 3.6, "at 23° from c": 4.55}, "birefringence_at_long_wavelengths": 0.123, "birefringence_at_589_nm": 1.096, "abbe_number": null, "onset_of_direct_absorption_at_1_per_μm_eV": 1.32, "onset_above_band_gap_eV": 0.47, "onset_of_direct_absorption_at_10_per_μm_eV": 2.11, "direct_absorption_at_589_nm_per_μm": 9.7, "efficiency_of_an_ideal_solar_cell_0.5_μm_thick_by_direct_absorption_percent": 13.6}, "structure": {"cell": {"a": 7.472, "b": 4.34, "c": 7.593, "beta": 109.66}, "sites": [["Ag", "1a", 0, 0, 0], ["Ca", "1e", 0.5, 0.5, 0], ["Ca", "1g", 0.5, 0, 0.5], ["Sc", "1f", 0, 0.5, 0.5], ["Te", "2m", 0.2332, 0, 0.7359], ["Te", "2n", 0.2293, 0.5, 0.2503]], "relaxed_in": "r²SCAN+rVV10", "starting_structure": "a calculated one from the Alexandria database"}, "ground_state": {"method": "r²SCAN+rVV10", "program": "dft", "energy_above_hull_meV_per_atom": 85, "magnetic_order": "none"}, "notes_on_the_results": {"notes": ["Every transition is moved up by 0.49 eV, which makes the least direct gap 1.27 eV, as in HSE06. The band gap in HSE06 is 0.86 eV, and without phonons nothing is absorbed between the two.", "The transition across r²SCAN+rVV10's least direct gap, at a point near k = (0.07, 0, −0.25), is weak: its Kane energy 2|p|²/m is 0.08 eV, as a mean over polarisations. The first transition at that point whose mean Kane energy is 1 eV or more lies 1.76 eV higher.", "Some polarisation reaches 1 per μm at 1.27 eV, but from 1.59 to 1.82 eV none does, and only at 1.96 eV do they all. The first polarisation lies along b and the last at 52° from a, 90° apart. In between, the strongest absorption falls back to 0.84 per μm, at 1.68 eV.", "Up to 8 eV, the mean ε₂, smoothed by 0.1 eV, has peaks of 0.38 at 1.4 eV, 6.0 at 2.5 eV, 12 at 5.0 eV and 10 at 5.7 eV.", "Light of 589 nm lies above the direct gap, so the index there is the real part of a complex one, which we haven't tested and which can change fast with the wavelength. The mean index doesn't rise from 656 nm to 486, where it is 3.42 and 3.16, so it has no Abbe number.", "Sunlight (AM1.5G) offers 52.2 mA/cm² above the band gap of 0.86 eV, of which a film 500 nm thick on a mirror, with no reflection at its front, absorbs 26.7 by direct transitions. With only the radiative loss of a perfect absorber with that gap, a film's efficiency would be 13.6%. With so indirect a gap a real film also absorbs with a phonon's help, as silicon does, and could be far more efficient.", "Spin–orbit coupling, which is left out, narrows the least direct gap by 0.29 eV, and may move the onsets by as much. The absorption at 589 nm could then be much stronger. A solar cell's efficiency could be far from this one.", "A weaker band lies below the main absorption, and the onset at 1 per μm may be either's."]}, "run_times": {"this_property": ["HSE06 single point with band energies (8 atoms, 72 k-points, bands at 5 k-points): 36 s on 16 vCPUs (Intel Xeon).", "HSE06 single point (8 atoms, 72 k-points): 30 s on 16 vCPUs (Intel Xeon).", "r²SCAN+rVV10 single point with independent-particle optics (8 atoms, 128 k-points, 114 bands, k·p interpolation between the k-points): 2.1 min on 4 vCPUs (Intel Xeon).", "r²SCAN+rVV10 single point with independent-particle optics (8 atoms, 128 k-points, 1 k-point for the optics, 29 empty bands): 69 s on 4 vCPUs (Intel Xeon).", "Together these used 31 vCPU-minutes."]}}